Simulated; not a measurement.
{"formula": "Y4ScRu5", "space_group": "P4/mmm", "property": "electric field gradients and quadrupole couplings", "method": {"name": "r²SCAN", "program": "dft", "known_error": "In our tests on 74 crystals, 83 quadrupole couplings of various elements lay typically 10% from the measured ones, and within 25% four times in five, though small ones can be far off."}, "notes": ["The gradients are for atoms at rest. Vzz is the tensor's principal value of largest size. A coupling is the size of eQVzz/h, for the isotope's tabulated quadrupole moment Q (Stone, IAEA, INDC(NDS)-0833, 2021). A site's number counts its element's sites in the structure's order."], "values": {"sites": {"Y1": {"Vzz_1e21_V_per_m2": -1.36, "asymmetry": 0.0}, "Y2": {"Vzz_1e21_V_per_m2": -0.89, "asymmetry": 0.0}, "Sc": {"Vzz_1e21_V_per_m2": 1.29, "asymmetry": 0.0, "Vzz_axis": "along c", "isotope": "45Sc", "quadrupole_coupling_size_MHz": 6.84, "highest_NQR_line_MHz": 1.47}, "Ru1": {"Vzz_1e21_V_per_m2": 1.33, "asymmetry": 0.0, "isotope": "101Ru", "quadrupole_coupling_size_MHz": 14.8, "highest_NQR_line_MHz": 4.43}, "Ru2": {"Vzz_1e21_V_per_m2": -1.24, "asymmetry": 0.0, "isotope": "101Ru", "quadrupole_coupling_size_MHz": 13.8, "highest_NQR_line_MHz": 4.13}, "Ru3": {"Vzz_1e21_V_per_m2": 1.16, "asymmetry": 0.0, "isotope": "101Ru", "quadrupole_coupling_size_MHz": 12.9, "highest_NQR_line_MHz": 3.88}}}, "structure": {"cell": {"a": 3.35, "c": 16.801}, "sites": [["Y", "2g", 0, 0, 0.1944], ["Y", "2g", 0, 0, 0.3981], ["Sc", "1a", 0, 0, 0], ["Ru", "1d", 0.5, 0.5, 0.5], ["Ru", "2h", 0.5, 0.5, 0.091], ["Ru", "2h", 0.5, 0.5, 0.2961]], "relaxed_in": "r²SCAN", "starting_structure": "a calculated one from the Alexandria database"}, "ground_state": {"method": "r²SCAN", "program": "dft", "energy_above_hull_meV_per_atom": 46, "magnetic_order": "none"}, "notes_on_the_results": {"notes": ["At Y1, Y2, Ru1, Ru2 and Ru3, a coarser mesh of k-points may change the gradient by up to a quarter, or by 0.04 × 10²¹ V/m² where it is small."]}, "run_times": {"this_property": ["r²SCAN single point with electric field gradients (10 atoms, 2,166 k-points): 23 s on 16 vCPUs (AMD EPYC).", "r²SCAN single point with electric field gradients (10 atoms, 968 k-points): 53 s on 4 vCPUs (AMD EPYC).", "Together these used 9.7 vCPU-minutes."]}}